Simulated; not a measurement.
{"formula": "PtO2", "space_group": "Pnnm", "property": "surface energy and band edges", "of": {"face": "(1 0 0)", "termination": "O, with Pt at 1.08 Å beneath it as cut"}, "method": {"name": "r²SCAN on a slab, with HSE06 for the band edges that are marked so", "program": "dft", "known_error": "In our tests on ten faces, ionisation energies were on average 0.4 eV off in HSE06 and 0.8 in r²SCAN, and up to 1.1 and 1.7 too low (MgO), and seven faces' affinities 0.3 and 0.4 eV off on average, and up to 0.9 and 1.2; the surface energy is untested."}, "notes": ["The band edges given are the crystal's own.", "The surface stress is rough: in our test on one face of a metal, it went from 0.8 to 1.9 N/m with the mesh and the thickness.", "The cut parts a slightly buckled plane of atoms, and a face that ends in the whole plane can have very different values.", "The cut breaks 14.1 Pt–O (2.00 Å) bonds per nm², for the two new faces together.", "The slab is bare and stoichiometric. A learned potential (PET-OMat) chose its cut and starting positions, from which r²SCAN relaxed it, with its middle held. A reconstruction may have been missed.", "The values leave out spin–orbit coupling.", "The remaining notes are on the crystal's structure and ground state.", "The measured crystal that matches it was made under high pressure, and may be only metastable at normal pressure."], "caution": "Some of these results are doubtful; see the notes after them.", "structure": {"cell": {"a": 4.53, "b": 4.51, "c": 3.147}, "sites": [["Pt", "2a", 0, 0, 0], ["O", "4g", 0.2621, 0.3578, 0]], "relaxed_in": "r²SCAN", "starting_structure": "a measured one from the Crystallography Open Database", "slab": {"atoms": 30, "thickness_A": 22.6, "surface_cell": {"a": 3.15, "b": 4.51, "gamma": 90.0}}}, "values": {"surface_energy_J_per_m2": 1.99, "ionisation_energy_eV": 7.54, "electron_affinity_eV": 6.71, "ionisation_energy_hse06_eV": 8.67, "electron_affinity_hse06_eV": 6.62, "work_function_eV": 7.18, "gap_at_face_eV": 0.0, "tensile_surface_stress_averaged_over_directions_N_per_m": 1.7, "outer_atoms_move_out_from_slab_middle_A": {"O": 0.03}}, "ground_state": {"method": "r²SCAN", "program": "dft", "energy_above_hull_meV_per_atom": 0, "magnetic_order": "none"}, "notes_on_the_results": {"notes": ["The face has states of its own at the Fermi level. Moments or a larger reconstruction could open a gap and lower the energy.", "HSE06 was run on a mesh that is coarse for a slab with no gap, so its band edges are less sure.", "The remaining notes are on the crystal's structure and ground state.", "In our tests on compounds of Rh, Ir, Pd, Pt or Au with oxygen or a halogen, so narrow a gap in r²SCAN was typically 45 to 65% narrower than HSE06's, which may itself be too wide."]}, "run_times": {"this_property": ["The learned potential PET-OMat, first guess at the structure, which DFT may not use (6 atoms): 8 s on 4 vCPUs (AMD EPYC).", "The learned potential PET-OMat, screening and relaxations of candidate slabs, 3 runs (at most 128 atoms): from 46 s (1 face) to 2.5 min (13 faces) on 16 vCPUs, summing to 4.0 min.", "r²SCAN relaxation in a fixed cell, 7 runs (cell with vacuum): from 11 s (18 atoms, 35 k-points, 6 steps) to 46 s (42 atoms, 72 k-points, 4 steps) on 16 vCPUs (AMD EPYC), summing to 2.8 min.", "r²SCAN single point, 5 runs: from 10 s (6 atoms, 3,402 k-points) to 61 s (42 atoms, 162 k-points, cell with vacuum) on 16 vCPUs (AMD EPYC), summing to 2.3 min.", "r²SCAN single point, 7 runs: from 8 s (6 atoms, 504 k-points) to 31 s (18 atoms, 63 k-points, cell with vacuum) on 4 vCPUs (AMD EPYC), summing to 2.4 min.", "HSE06 single point with band energies (6 atoms, 250 k-points, bands at 10 k-points): 14 s on 16 vCPUs (AMD EPYC).", "r²SCAN single point with band energies, 2 runs (6 atoms, bands at 1 k-point): 6 s (250 k-points) and 7 s (441 k-points) on 4 vCPUs (AMD EPYC).", "r²SCAN single point with band energies, 2 runs (30 atoms, 63 k-points, bands at 37 k-points, cell with vacuum): 37 to 38 s each on 16 vCPUs (AMD EPYC).", "HSE06 single point, 3 runs (cell with vacuum): from 2.1 min (18 atoms, 24 k-points) to 6.8 min (30 atoms, 28 k-points) on 16 vCPUs (AMD EPYC), summing to 13 min.", "Together these used 6.4 vCPU-hours.", "These runs were for 3 cuts of its faces together."]}}